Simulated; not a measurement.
{"fragment": "B", "formula": "B", "covered_by": "B*, 24 in the cell, or 23.6 a nm²", "face": "Ru(0001)", "about": "Part of a network of reactions for the thermal atomic layer deposition of Ru on itself. The slab was cut from the crystal at rev-vdW-DF2's lattice (a = 2.711, c = 4.276 Å), and is 6.4 Å thick, with its lowest 50% of atoms held. In rev-vdW-DF2's tests of this slab with Cl, CO and an adatom, a finer k-mesh than the energies' moved an energy of adsorption by up to 0.01 eV (0.5%), a wider cell (where the site was the same) by 0.01 eV (0.6%), and more held layers by 0.07 eV (3.3%), where the percentages are of those energies' mean size.", "method": "Plane-wave PAW DFT in our DFT code. rev-vdW-DF2 made the structures and vibrations, from starts that learned potentials proposed, and r²SCAN+rVV10, optB88-vdW and RPBE are single points on those structures. optB88-vdW is close kin to rev-vdW-DF2, so their agreement shows little. RPBE has no dispersion, so it binds large fragments too weakly, to the slab and to each other. A star marks what is adsorbed. Energies are electronic, with no zero-point energy unless they say so. PET-MAD ran with D3 dispersion. The slab is Ru64, with its lowest 32 atoms held, in a cell of 1.02 nm² by 22.5 Å, with a dipole correction. Its k-mesh is 2×2 shifted for structures and 3×3 shifted for energies, which are extrapolated from a Gaussian smearing of 0.2 eV. Each energy had a search for lower electronic states. rev-vdW-DF2's also tested for a magnet, and the other methods have spin only where it found one. In a bond or a structure the slab's atoms are marked (s) and the layer's (l), and z is from the slab's highest atom under the layer alone. Atoms count as bonded within 1.22 times the sum of their covalent radii plus 0.1 Å, and hollows of different stacking aren't told apart. Wavenumbers are with the slab held still, so by the reduced mass the stretch of a bond to one of its atoms is too low, by up to about half where that atom is much the lighter. The layer is held still too, so the stretch of a heavy atom's bond to one of its light atoms can be several times too low. The layer serves as the surface. Its atoms stay near their places in the lowest arrangement found in which all touch the slab, and none of the slab's moves by over about 1.8 Å. Each energy is taken against that layer alone. Whatever the equation names is added to the whole layer. Whether such a layer would form, or last at a process's temperature, isn't tested here.", "the_layer_alone_in_rev-vdW-DF2": {"copies_by_their_bonds": {"B to 3 Ru": 14, "B to 2 Ru": 7, "B to 1 Ru": 3}, "contacts_of_bonding_length_between_copies": {"B–B": 40}}, "known_errors": ["Against 9 binding energies of H, O and small molecules on Ru, Rh and Ir, derived from measurements, the mean absolute error was 0.33 eV (29% of the mean size) in rev-vdW-DF2, 0.49 (43%) in r²SCAN+rVV10, 0.33 (29%) in optB88-vdW and 0.29 (25%) in RPBE. In rev-vdW-DF2, all of them were too strong. RPBE's error is mostly that of NH₃ and two alkanes, which it binds too weakly or not at all. In rev-vdW-DF2, 7 differences between them of over 0.2 eV (0.61 on average) were 25% off, and 100% had the right sign. So rev-vdW-DF2 missed our pass mark (0.2 eV and 25%, with differences under 50% off and 85% right in sign). Trends between faces are barely tested. No measured case had a halogen, a precursor or a large ligand, or was on Mo or a compound.", "No measured case had B, Si, P, a bare cluster or a C–C scission, and the error in an energy of formation grows with each atom.", "That check is of clean faces. Among spectators only two values were checked, water's binding among O on Ru and CO's barrier to burning among O on Rh (with 0.44 of a layer, against the measured 0.5), and the mean absolute error was 0.18 eV (20% of the mean size) in rev-vdW-DF2, 0.33 (37%) in r²SCAN+rVV10, 0.18 (21%) in optB88-vdW and 0.27 (30%) in RPBE. These are too few for a pass.", "A lower arrangement may exist. A fragment that is no step's reactant has seldom had such a start.", "Of 161 random states and tops on covered faces, a search twice as long from another seed found one lower by over 0.1 eV for 29 (18%), by 1.12 eV at most, and only a higher one for 25. It found one for 1 of the 2 that had none.", "In 14 random cases with no spin in the narrower cells, VASP's r²SCAN+rVV10 gave the saddles' heights over their two ends within 0.008 eV of this program's on average (1.0% of their mean size), and 0.04 eV at worst."], "search": "The learned potential PET-MAD relaxed 32 starts. Another learned potential relaxed the lowest again, with more starts. DFT relaxed 5 of the proposed structures.", "reaction": "BH3(g) → B* + 1.5 H2(g)", "its_energy_eV": {"covered": {"rev-vdW-DF2": -0.89, "r²SCAN+rVV10": -0.79, "optB88-vdW": -0.68, "RPBE": -0.68, "range": "0.21 eV, 28% of their mean size (0.21 eV without RPBE)", "signs": "agree"}, "clean": {"rev-vdW-DF2": -1.19, "r²SCAN+rVV10": -1.31, "optB88-vdW": -1.05, "RPBE": -0.88}}, "rise_from_the_clean_face_eV": {"rev-vdW-DF2": 0.3, "r²SCAN+rVV10": 0.52, "optB88-vdW": 0.37, "RPBE": 0.2, "range": "0.32 eV, 92% of their mean size (0.22 eV without RPBE)", "signs": "agree"}, "in_rev-vdW-DF2": {"bonded": "B to 4 B and 2 Ru", "bonded_on_the_clean_face": "B to 3 Ru", "bonds_to_the_slab_Å": {"B1–B(l)": [1.65, 1.68, 1.81, 1.83], "B1–Ru(s)": [2.18, 2.57]}, "bader_charge_e": -0.05, "work_function_eV": {"the_layer_alone": 5.31, "with_it": 5.17}, "structure_Å": "B1 0.00 0.00 1.63; Ru(s) -1.15 0.56 -0.13; Ru(s) 1.62 0.49 -0.30; B(l) -0.24 1.81 1.50; B(l) 1.28 1.01 1.85; B(l) 1.70 -0.59 1.86; B(l) -1.03 -1.28 1.27"}, "notes_on_the_results": {"doubts": ["B* moves an atom of the slab or the layer by 1.0 Å, so it doesn't simply lie on the face as that was cut."]}, "run_times": ["a search for a fragment's layers with the learned potential PET-MAD (88 atoms): 1,464 s on 16 vCPUs (AMD EPYC).", "anneals by molecular dynamics, and relaxations with a learned potential, and not DFT (88 atoms): 87 s on one shared H100.", "relaxations with a learned potential, and not DFT, 2 runs (88 to 89 atoms): 2 to 9 s each on one shared H100.", "rev-vdW-DF2 relaxation of a slab in our DFT code, 10 runs (88 to 89 atoms): 61 to 260 s each on 16 vCPUs (AMD EPYC, Intel Xeon).", "rev-vdW-DF2 single point on a slab in our DFT code, with a search for lower electronic states, 4 runs (88 to 89 atoms): 29 to 395 s each on 16 vCPUs (AMD EPYC, Intel Xeon).", "a search for a fragment's poses with the learned potential PET-MAD (89 atoms): 127 s on 16 vCPUs (AMD EPYC).", "r²SCAN+rVV10 single point on a slab in our DFT code, with a search for lower electronic states, 2 runs (88 to 89 atoms): 116 to 490 s each on 16 vCPUs (AMD EPYC, Intel Xeon).", "optB88-vdW single point on a slab in our DFT code, with a search for lower electronic states, 2 runs (88 to 89 atoms): 57 to 78 s each on 16 vCPUs (AMD EPYC, Intel Xeon).", "RPBE single point on a slab in our DFT code, with a search for lower electronic states, 2 runs (88 to 89 atoms): 31 to 42 s each on 16 vCPUs (AMD EPYC).", "rev-vdW-DF2 force constants of an adsorbate by finite differences in our DFT code (89 atoms): 228 s on 16 vCPUs (Intel Xeon)."]}